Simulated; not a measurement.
{"material": "amorphous Ta₀.₇Dy₀.₃O₂.₂ on GaN", "family": "amorphous insulators on GaN and silicon carbide", "design": {"channel": "GaN", "host": "Ta", "guest": "Dy", "share": 0.3, "nitrogen": 0}, "what": "one periodic stack of amorphous Ta₀.₇Dy₀.₃O₂.₂ and GaN(0001), with two interfaces", "formula": "Dy9Ga120Ta21H18N120O75", "method": "Quenched from the melt with the learned potential PET-MAD, and partly relaxed in r²SCAN (our DFT code) with the channel's inner planes held. The barriers use this stack's line-up, HSE06 edges for the channel, and dielectric-dependent PBE0 edges for the vibrating glass. The channel is two mirrored halves, whose backs are capped with hydrogen and face each other across a gap.", "check_against_measurements": {"summary": "Barriers for holes were compared with 18 photoemission values from three groups, mostly of simple oxides on GaN. A change of insulator within one group's values was 0.63 eV off, against 1.03 eV for predicting no change, but among the metal oxides alone it was hardly better than predicting no change. Barriers for electrons failed the same check (1.6 eV off, no better than no change), and oxynitrides, the interface's own dipole and the other properties are unchecked.", "properties": {"barrier for holes": {"bar": "missed, with an error in a change of 0.63 eV, where 0.5 was allowed and predicting no change gives 1.03", "least_change_taken_as_resolved": "0.65 eV"}}, "failed": {"barrier for electrons": "an error in a change of 1.63 eV, against a bar of 0.50 and 1.60 for predicting no change"}}, "caveats": ["The learned potential treated Dy as Y. DFT has Dy with its 4f shell in the core, so the edges leave out any 4f levels.", "The hybrid's gaps of these glasses can miss those of real films by about 2 eV either way. Silica's is 9.9 eV against a measured 8.9 (Afanas'ev and Stesmans, 2000), and MgO's barriers on GaN are 2.3 eV for holes and 0.1 for electrons, against a measured 1.2 and 2.8 (Supardan and colleagues, 2019)."], "caution": "Some of these results are doubtful; see the notes after them.", "against_photoemission": "This very pair wasn't compared. In the check's Ta₂O₅ on GaN, the insulator's conduction edge over the channel's valence edge is 0.78 eV above one group's measured value, and the barrier for holes is 0.44 eV above one group's measured value. This design may miss by another amount.", "quench_ps": 13.8, "barriers_ev": {"electrons": 1.501, "holes": 1.18}, "r2scan_gap_at_one_k_point_ev": 2.366, "largest_force_left_ev_angstrom": 0.068, "structure_from_learned_potential": {"lattice_angstrom": [[9.567, 5.524, 0.0], [-9.567, 5.524, 0.0], [0.0, 0.0, 44.859]], "sites_fractional": [["Ga", 0.9959, 0.5011, 0.6254], ["Ga", 0.1648, 0.8365, 0.6251], ["Ga", 0.9971, 0.003, 0.6248], ["Ga", 0.1637, 0.3359, 0.6252], ["Ga", 0.328, 0.6688, 0.6252], ["Ga", 0.3328, 0.1743, 0.6254], ["Ga", 0.4966, 0.504, 0.6256], ["Ga", 0.6669, 0.8362, 0.6266], ["Ga", 0.5005, 0.0026, 0.6239], ["Ga", 0.6663, 0.3385, 0.6236], ["Ga", 0.8324, 0.6709, 0.6256], ["Ga", 0.8317, 0.1694, 0.6247], ["N", 0.162, 0.6692, 0.611], ["N", 0.3329, 0.0056, 0.6117], ["N", 0.1639, 0.1686, 0.6109], ["N", 0.3295, 0.5025, 0.6109], ["N", 0.4991, 0.8343, 0.6114], ["N", 0.4997, 0.3391, 0.6109], ["N", 0.6642, 0.6684, 0.6114], ["N", 0.8297, 0.0019, 0.6107], ["N", 0.6654, 0.1691, 0.6106], ["N", 0.8333, 0.5064, 0.6105], ["N", 0.0002, 0.8378, 0.6112], ["N", 0.9982, 0.3356, 0.6105], ["Ga", 0.166, 0.6667, 0.5677], ["Ga", 0.3331, 0.0009, 0.5678], ["Ga", 0.1662, 0.1669, 0.5676], ["Ga", 0.3328, 0.5002, 0.5676], ["Ga", 0.5003, 0.833, 0.5678], ["Ga", 0.4999, 0.3343, 0.5675], ["Ga", 0.6663, 0.6668, 0.568], ["Ga", 0.8325, 0.9999, 0.5676], ["Ga", 0.6668, 0.1668, 0.5673], ["Ga", 0.834, 0.5015, 0.5674], ["Ga", 0.0001, 0.8338, 0.5677], ["Ga", 0.0001, 0.3337, 0.5675], ["N", 0.0, 0.5, 0.5533], ["N", 0.1667, 0.8333, 0.5533], ["N", 0.0, 0.0, 0.5533], ["N", 0.1667, 0.3333, 0.5533], ["N", 0.3333, 0.6667, 0.5533], ["N", 0.3333, 0.1667, 0.5533], ["N", 0.5, 0.5, 0.5533], ["N", 0.6667, 0.8333, 0.5533], ["N", 0.5, 0.0, 0.5533], ["N", 0.6667, 0.3333, 0.5533], ["N", 0.8333, 0.6667, 0.5533], ["N", 0.8333, 0.1667, 0.5533], ["Ga", 0.0, 0.5, 0.5097], ["Ga", 0.1667, 0.8333, 0.5097], ["Ga", 0.0, 0.0, 0.5097], ["Ga", 0.1667, 0.3333, 0.5097], ["Ga", 0.3333, 0.6667, 0.5097], ["Ga", 0.3333, 0.1667, 0.5097], ["Ga", 0.5, 0.5, 0.5097], ["Ga", 0.6667, 0.8333, 0.5097], ["Ga", 0.5, 0.0, 0.5097], ["Ga", 0.6667, 0.3333, 0.5097], ["Ga", 0.8333, 0.6667, 0.5097], ["Ga", 0.8333, 0.1667, 0.5097], ["N", 0.1667, 0.6667, 0.4954], ["N", 0.3333, 1.0, 0.4954], ["N", 0.1667, 0.1667, 0.4954], ["N", 0.3333, 0.5, 0.4954], ["N", 0.5, 0.8333, 0.4954], ["N", 0.5, 0.3333, 0.4954], ["N", 0.6667, 0.6667, 0.4954], ["N", 0.8333, 1.0, 0.4954], ["N", 0.6667, 0.1667, 0.4954], ["N", 0.8333, 0.5, 0.4954], ["N", 0.0, 0.8333, 0.4954], ["N", 1.0, 0.3333, 0.4954], ["Ga", 0.1667, 0.6667, 0.4518], ["Ga", 0.3333, 1.0, 0.4518], ["Ga", 0.1667, 0.1667, 0.4518], ["Ga", 0.3333, 0.5, 0.4518], ["Ga", 0.5, 0.8333, 0.4518], ["Ga", 0.5, 0.3333, 0.4518], ["Ga", 0.6667, 0.6667, 0.4518], ["Ga", 0.8333, 1.0, 0.4518], ["Ga", 0.6667, 0.1667, 0.4518], ["Ga", 0.8333, 0.5, 0.4518], ["Ga", 0.0, 0.8333, 0.4518], ["Ga", 1.0, 0.3333, 0.4518], ["N", 0.0, 0.5, 0.4375], ["N", 0.1667, 0.8333, 0.4375], ["N", 0.0, 0.0, 0.4375], ["N", 0.1667, 0.3333, 0.4375], ["N", 0.3333, 0.6667, 0.4375], ["N", 0.3333, 0.1667, 0.4375], ["N", 0.5, 0.5, 0.4375], ["N", 0.6667, 0.8333, 0.4375], ["N", 0.5, 0.0, 0.4375], ["N", 0.6667, 0.3333, 0.4375], ["N", 0.8333, 0.6667, 0.4375], ["N", 0.8333, 0.1667, 0.4375], ["Ga", 0.0, 0.5, 0.3939], ["Ga", 0.1667, 0.8333, 0.3939], ["Ga", 0.0, 0.0, 0.3939], ["Ga", 0.1667, 0.3333, 0.3939], ["Ga", 0.3333, 0.6667, 0.3939], ["Ga", 0.3333, 0.1667, 0.3939], ["Ga", 0.5, 0.5, 0.3939], ["Ga", 0.6667, 0.8333, 0.3939], ["Ga", 0.5, 0.0, 0.3939], ["Ga", 0.6667, 0.3333, 0.3939], ["Ga", 0.8333, 0.6667, 0.3939], ["Ga", 0.8333, 0.1667, 0.3939], ["N", 0.1667, 0.6667, 0.3796], ["N", 0.3333, 1.0, 0.3796], ["N", 0.1667, 0.1667, 0.3796], ["N", 0.3333, 0.5, 0.3796], ["N", 0.5, 0.8333, 0.3796], ["N", 0.5, 0.3333, 0.3796], ["N", 0.6667, 0.6667, 0.3796], ["N", 0.8333, 1.0, 0.3796], ["N", 0.6667, 0.1667, 0.3796], ["N", 0.8333, 0.5, 0.3796], ["N", 0.0, 0.8333, 0.3796], ["N", 1.0, 0.3333, 0.3796], ["H", 0.3333, 1.0, 0.3569], ["H", 0.1667, 0.1667, 0.3569], ["H", 0.3333, 0.5, 0.3569], ["H", 0.5, 0.8333, 0.3569], ["H", 0.6667, 0.6667, 0.3569], ["H", 0.6667, 0.1667, 0.3569], ["H", 0.8333, 0.5, 0.3569], ["H", 0.0, 0.8333, 0.3569], ["H", 1.0, 0.3333, 0.3569], ["Ga", 0.0064, 0.5, 0.0017], ["Ga", 0.1679, 0.8445, 1.0], ["Ga", 0.9921, 0.9972, 0.0012], ["Ga", 0.1711, 0.3213, 0.0001], ["Ga", 0.3336, 0.6667, 0.0005], ["Ga", 0.3509, 0.1716, 0.0035], ["Ga", 0.4991, 0.5013, 0.9966], ["Ga", 0.6643, 0.8347, 0.9995], ["Ga", 0.4987, 0.9966, 0.0038], ["Ga", 0.6745, 0.3435, 0.0013], ["Ga", 0.8357, 0.6652, 0.9996], ["Ga", 0.8282, 0.1695, 0.998], ["N", 0.169, 0.6741, 0.0133], ["N", 0.3359, 0.9998, 0.0168], ["N", 0.1699, 0.1567, 0.0152], ["N", 0.3314, 0.4969, 0.0136], ["N", 0.4999, 0.83, 0.0157], ["N", 0.5084, 0.3446, 0.015], ["N", 0.6685, 0.6676, 0.0123], ["N", 0.8286, 0.0025, 0.014], ["N", 0.6644, 0.1703, 0.0148], ["N", 0.842, 0.5051, 0.0154], ["N", 0.9947, 0.8318, 0.0145], ["N", 0.004, 0.3293, 0.013], ["Ga", 0.1675, 0.6684, 0.0575], ["Ga", 0.3331, 0.9995, 0.0592], ["Ga", 0.1668, 0.1651, 0.0583], ["Ga", 0.3336, 0.4994, 0.0573], ["Ga", 0.5002, 0.8323, 0.0586], ["Ga", 0.5016, 0.336, 0.0582], ["Ga", 0.6667, 0.6665, 0.0568], ["Ga", 0.8322, 0.0003, 0.0576], ["Ga", 0.667, 0.1676, 0.0581], ["Ga", 0.8345, 0.5012, 0.0584], ["Ga", 0.9991, 0.8328, 0.0579], ["Ga", 0.0005, 0.332, 0.0573], ["N", 0.0, 0.5, 0.0722], ["N", 0.1667, 0.8333, 0.0722], ["N", 0.0, 0.0, 0.0722], ["N", 0.1667, 0.3333, 0.0722], ["N", 0.3333, 0.6667, 0.0722], ["N", 0.3333, 0.1667, 0.0722], ["N", 0.5, 0.5, 0.0722], ["N", 0.6667, 0.8333, 0.0722], ["N", 0.5, 0.0, 0.0722], ["N", 0.6667, 0.3333, 0.0722], ["N", 0.8333, 0.6667, 0.0722], ["N", 0.8333, 0.1667, 0.0722], ["Ga", 0.0, 0.5, 0.1158], ["Ga", 0.1667, 0.8333, 0.1158], ["Ga", 0.0, 0.0, 0.1158], ["Ga", 0.1667, 0.3333, 0.1158], ["Ga", 0.3333, 0.6667, 0.1158], ["Ga", 0.3333, 0.1667, 0.1158], ["Ga", 0.5, 0.5, 0.1158], ["Ga", 0.6667, 0.8333, 0.1158], ["Ga", 0.5, 0.0, 0.1158], ["Ga", 0.6667, 0.3333, 0.1158], ["Ga", 0.8333, 0.6667, 0.1158], ["Ga", 0.8333, 0.1667, 0.1158], ["N", 0.1667, 0.6667, 0.1301], ["N", 0.3333, 1.0, 0.1301], ["N", 0.1667, 0.1667, 0.1301], ["N", 0.3333, 0.5, 0.1301], ["N", 0.5, 0.8333, 0.1301], ["N", 0.5, 0.3333, 0.1301], ["N", 0.6667, 0.6667, 0.1301], ["N", 0.8333, 1.0, 0.1301], ["N", 0.6667, 0.1667, 0.1301], ["N", 0.8333, 0.5, 0.1301], ["N", 0.0, 0.8333, 0.1301], ["N", 1.0, 0.3333, 0.1301], ["Ga", 0.1667, 0.6667, 0.1737], ["Ga", 0.3333, 1.0, 0.1737], ["Ga", 0.1667, 0.1667, 0.1737], ["Ga", 0.3333, 0.5, 0.1737], ["Ga", 0.5, 0.8333, 0.1737], ["Ga", 0.5, 0.3333, 0.1737], ["Ga", 0.6667, 0.6667, 0.1737], ["Ga", 0.8333, 1.0, 0.1737], ["Ga", 0.6667, 0.1667, 0.1737], ["Ga", 0.8333, 0.5, 0.1737], ["Ga", 0.0, 0.8333, 0.1737], ["Ga", 1.0, 0.3333, 0.1737], ["N", 0.0, 0.5, 0.188], ["N", 0.1667, 0.8333, 0.188], ["N", 0.0, 0.0, 0.188], ["N", 0.1667, 0.3333, 0.188], ["N", 0.3333, 0.6667, 0.188], ["N", 0.3333, 0.1667, 0.188], ["N", 0.5, 0.5, 0.188], ["N", 0.6667, 0.8333, 0.188], ["N", 0.5, 0.0, 0.188], ["N", 0.6667, 0.3333, 0.188], ["N", 0.8333, 0.6667, 0.188], ["N", 0.8333, 0.1667, 0.188], ["Ga", 0.0, 0.5, 0.2316], ["Ga", 0.1667, 0.8333, 0.2316], ["Ga", 0.0, 0.0, 0.2316], ["Ga", 0.1667, 0.3333, 0.2316], ["Ga", 0.3333, 0.6667, 0.2316], ["Ga", 0.3333, 0.1667, 0.2316], ["Ga", 0.5, 0.5, 0.2316], ["Ga", 0.6667, 0.8333, 0.2316], ["Ga", 0.5, 0.0, 0.2316], ["Ga", 0.6667, 0.3333, 0.2316], ["Ga", 0.8333, 0.6667, 0.2316], ["Ga", 0.8333, 0.1667, 0.2316], ["N", 0.1667, 0.6667, 0.2459], ["N", 0.3333, 1.0, 0.2459], ["N", 0.1667, 0.1667, 0.2459], ["N", 0.3333, 0.5, 0.2459], ["N", 0.5, 0.8333, 0.2459], ["N", 0.5, 0.3333, 0.2459], ["N", 0.6667, 0.6667, 0.2459], ["N", 0.8333, 1.0, 0.2459], ["N", 0.6667, 0.1667, 0.2459], ["N", 0.8333, 0.5, 0.2459], ["N", 0.0, 0.8333, 0.2459], ["N", 1.0, 0.3333, 0.2459], ["H", 0.3333, 1.0, 0.2686], ["H", 0.1667, 0.1667, 0.2686], ["H", 0.3333, 0.5, 0.2686], ["H", 0.5, 0.8333, 0.2686], ["H", 0.6667, 0.6667, 0.2686], ["H", 0.6667, 0.1667, 0.2686], ["H", 0.8333, 0.5, 0.2686], ["H", 0.0, 0.8333, 0.2686], ["H", 1.0, 0.3333, 0.2686], ["O", 0.3224, 0.8159, 0.9143], ["Ta", 0.8421, 0.835, 0.6933], ["O", 0.4873, 0.6853, 0.9084], ["O", 0.1623, 0.9172, 0.9632], ["O", 0.974, 0.3165, 0.7111], ["O", 0.6158, 0.7968, 0.8545], ["O", 0.1859, 0.8696, 0.7629], ["Ta", 0.5132, 0.1934, 0.7439], ["O", 0.4865, 0.3671, 0.7195], ["O", 0.5023, 0.0314, 0.7618], ["O", 0.3735, 0.1921, 0.7685], ["O", 0.4935, 0.9933, 0.6657], ["O", 0.816, 0.6365, 0.7578], ["O", 0.9705, 0.0089, 0.6657], ["Ta", 0.3361, 0.3503, 0.6918], ["O", 0.9967, 0.278, 0.7756], ["O", 0.4934, 0.2031, 0.8958], ["Ta", 0.8834, 0.5192, 0.9362], ["Ta", 0.0909, 0.3153, 0.875], ["O", 0.1317, 0.51, 0.815], ["O", 0.2149, 0.2858, 0.9615], ["O", 0.3869, 0.1756, 0.962], ["Dy", 0.3796, 0.3408, 0.8083], ["O", 0.6495, 0.8395, 0.9577], ["O", 0.8589, 0.0128, 0.7146], ["Dy", 0.1529, 0.0357, 0.7435], ["O", 0.663, 0.3737, 0.7587], ["O", 0.8428, 0.6516, 0.956], ["O", 0.6667, 0.69, 0.7181], ["O", 0.4994, 0.5203, 0.956], ["O", 0.7083, 0.3756, 0.9609], ["O", 0.314, 0.4988, 0.7128], ["O", 0.6907, 0.3471, 0.6636], ["O", 0.05, 0.0288, 0.7858], ["O", 0.1987, 0.0784, 0.9094], ["Dy", 0.4863, 0.7012, 0.6945], ["O", 0.2553, 0.1124, 0.8317], ["O", 0.408, 0.5246, 0.8368], ["O", 0.4799, 0.9714, 0.9628], ["O", 0.7689, 0.372, 0.907], ["Dy", 0.2968, 0.4783, 0.9336], ["O", 0.984, 0.3959, 0.8603], ["O", 0.9215, 0.1158, 0.8763], ["O", 0.3435, 0.7938, 0.7175], ["Ta", 0.6424, 0.3867, 0.8768], ["Ta", 0.4871, 0.8428, 0.9348], ["O", 0.9814, 0.482, 0.666], ["Ta", 0.317, 0.1533, 0.8711], ["Ta", 0.8895, 0.5135, 0.763], ["O", 0.6532, 0.2028, 0.715], ["Ta", 0.4283, 0.6527, 0.8644], ["O", 0.2278, 0.9365, 0.8711], ["O", 0.2623, 0.3807, 0.776], ["O", 0.0045, 0.4971, 0.96], ["O", 0.183, 0.8502, 0.667], ["Ta", 0.9582, 0.5061, 0.8295], ["O", 0.9917, 0.6466, 0.7957], ["O", 0.8595, 0.4793, 0.7185], ["Dy", 0.1097, 0.8796, 0.8173], ["O", 0.7906, 0.1687, 0.9585], ["O", 0.0233, 0.6469, 0.9087], ["O", 0.353, 0.0658, 0.7155], ["O", 0.2495, 0.5042, 0.8862], ["O", 0.072, 0.5366, 0.7494], ["O", 0.3446, 0.6686, 0.9595], ["O", 0.3193, 0.7366, 0.8583], ["O", 0.819, 0.0355, 0.8217], ["O", 0.8449, 0.7111, 0.6656], ["O", 0.3388, 0.2195, 0.6652], ["O", 0.3186, 0.885, 0.8119], ["Dy", 0.5977, 0.1753, 0.9372], ["O", 0.6219, 0.9996, 0.9134], ["O", 0.6392, 0.5332, 0.8937], ["O", 0.8028, 0.8714, 0.9009], ["O", 0.5365, 0.5264, 0.7776], ["O", 0.0567, 0.6858, 0.8492], ["Ta", 0.9868, 0.1462, 0.802], ["O", 0.4646, 0.5091, 0.6666], ["Ta", 0.3404, 0.8572, 0.7737], ["Ta", 0.8134, 0.9262, 0.8594], ["O", 0.3146, 0.6782, 0.6658], ["O", 0.1083, 0.2539, 0.8317], ["O", 0.8432, 0.1857, 0.6661], ["O", 0.7801, 0.4603, 0.8474], ["O", 0.2571, 0.2806, 0.8777], ["Ta", 0.6275, 0.5323, 0.7448], ["O", 0.4894, 0.3113, 0.8488], ["O", 0.6726, 0.8308, 0.6678], ["O", 0.3299, 0.6781, 0.773], ["O", 0.9903, 0.8656, 0.7167], ["Ta", 0.9847, 0.167, 0.693], ["O", 0.1577, 0.3272, 0.6667], ["O", 0.1602, 0.2008, 0.7132], ["O", 0.0583, 0.2948, 0.9161], ["Dy", 0.6779, 0.6838, 0.9299], ["Ta", 0.1897, 0.7623, 0.8829], ["Ta", 0.8068, 0.3305, 0.691], ["O", 0.9309, 0.874, 0.8434], ["Ta", 0.1777, 0.4851, 0.7774], ["O", 0.8521, 0.3901, 0.7955], ["Ta", 0.3411, 0.9213, 0.6903], ["Dy", 0.8653, 0.076, 0.9263], ["O", 0.9933, 0.027, 0.9597], ["Ta", 0.1935, 0.0917, 0.9492], ["Dy", 0.1424, 0.5415, 0.6997]]}, "structure_after_r2scan": {"lattice_angstrom": [[9.567, 5.524, 0.0], [-9.567, 5.524, 0.0], [0.0, 0.0, 44.859]], "sites_fractional": [["Ga", 0.9951, 0.4984, 0.6254], ["Ga", 0.1637, 0.8344, 0.625], ["Ga", 0.9961, 0.0003, 0.6247], ["Ga", 0.1623, 0.333, 0.6252], ["Ga", 0.3279, 0.6685, 0.6258], ["Ga", 0.3317, 0.1713, 0.6251], ["Ga", 0.4953, 0.5021, 0.626], ["Ga", 0.6656, 0.8334, 0.6271], ["Ga", 0.5004, 0.0012, 0.6237], ["Ga", 0.6656, 0.3364, 0.6236], ["Ga", 0.8314, 0.6684, 0.6254], ["Ga", 0.8311, 0.1667, 0.6244], ["N", 0.1618, 0.6672, 0.6112], ["N", 0.3323, 0.0034, 0.6116], ["N", 0.163, 0.1664, 0.6109], ["N", 0.3284, 0.5014, 0.6114], ["N", 0.4987, 0.8324, 0.6114], ["N", 0.4989, 0.3376, 0.6111], ["N", 0.663, 0.6662, 0.6116], ["N", 0.8286, 0.999, 0.6109], ["N", 0.6653, 0.1678, 0.6105], ["N", 0.8327, 0.5041, 0.6106], ["N", 0.9993, 0.8357, 0.6111], ["N", 0.9975, 0.3333, 0.6105], ["Ga", 0.166, 0.6664, 0.5678], ["Ga", 0.3331, 0.0006, 0.5677], ["Ga", 0.166, 0.1667, 0.5676], ["Ga", 0.3326, 0.5003, 0.5679], ["Ga", 0.5003, 0.8326, 0.5679], ["Ga", 0.4999, 0.3344, 0.5676], ["Ga", 0.666, 0.6666, 0.5681], ["Ga", 0.8322, 0.9995, 0.5677], ["Ga", 0.6669, 0.1667, 0.5672], ["Ga", 0.834, 0.5012, 0.5675], ["Ga", 1.0, 0.8336, 0.5676], ["Ga", 0.0001, 0.3335, 0.5675], ["N", 0.0, 0.5, 0.5533], ["N", 0.1667, 0.8333, 0.5533], ["N", 0.0, 0.0, 0.5533], ["N", 0.1667, 0.3333, 0.5533], ["N", 0.3333, 0.6667, 0.5533], ["N", 0.3333, 0.1667, 0.5533], ["N", 0.5, 0.5, 0.5533], ["N", 0.6667, 0.8333, 0.5533], ["N", 0.5, 0.0, 0.5533], ["N", 0.6667, 0.3333, 0.5533], ["N", 0.8333, 0.6667, 0.5533], ["N", 0.8333, 0.1667, 0.5533], ["Ga", 0.0, 0.5, 0.5097], ["Ga", 0.1667, 0.8333, 0.5097], ["Ga", 0.0, 0.0, 0.5097], ["Ga", 0.1667, 0.3333, 0.5097], ["Ga", 0.3333, 0.6667, 0.5097], ["Ga", 0.3333, 0.1667, 0.5097], ["Ga", 0.5, 0.5, 0.5097], ["Ga", 0.6667, 0.8333, 0.5097], ["Ga", 0.5, 0.0, 0.5097], ["Ga", 0.6667, 0.3333, 0.5097], ["Ga", 0.8333, 0.6667, 0.5097], ["Ga", 0.8333, 0.1667, 0.5097], ["N", 0.1667, 0.6667, 0.4954], ["N", 0.3333, 1.0, 0.4954], ["N", 0.1667, 0.1667, 0.4954], ["N", 0.3333, 0.5, 0.4954], ["N", 0.5, 0.8333, 0.4954], ["N", 0.5, 0.3333, 0.4954], ["N", 0.6667, 0.6667, 0.4954], ["N", 0.8333, 1.0, 0.4954], ["N", 0.6667, 0.1667, 0.4954], ["N", 0.8333, 0.5, 0.4954], ["N", 0.0, 0.8333, 0.4954], ["N", 1.0, 0.3333, 0.4954], ["Ga", 0.1667, 0.6667, 0.4518], ["Ga", 0.3333, 1.0, 0.4518], ["Ga", 0.1667, 0.1667, 0.4518], ["Ga", 0.3333, 0.5, 0.4518], ["Ga", 0.5, 0.8333, 0.4518], ["Ga", 0.5, 0.3333, 0.4518], ["Ga", 0.6667, 0.6667, 0.4518], ["Ga", 0.8333, 1.0, 0.4518], ["Ga", 0.6667, 0.1667, 0.4518], ["Ga", 0.8333, 0.5, 0.4518], ["Ga", 0.0, 0.8333, 0.4518], ["Ga", 1.0, 0.3333, 0.4518], ["N", 0.0, 0.5, 0.4375], ["N", 0.1667, 0.8333, 0.4375], ["N", 0.0, 0.0, 0.4375], ["N", 0.1667, 0.3333, 0.4375], ["N", 0.3333, 0.6667, 0.4375], ["N", 0.3333, 0.1667, 0.4375], ["N", 0.5, 0.5, 0.4375], ["N", 0.6667, 0.8333, 0.4375], ["N", 0.5, 0.0, 0.4375], ["N", 0.6667, 0.3333, 0.4375], ["N", 0.8333, 0.6667, 0.4375], ["N", 0.8333, 0.1667, 0.4375], ["Ga", 0.0, 0.5, 0.3939], ["Ga", 0.1667, 0.8333, 0.3939], ["Ga", 0.0, 0.0, 0.3939], ["Ga", 0.1667, 0.3333, 0.3939], ["Ga", 0.3333, 0.6667, 0.3939], ["Ga", 0.3333, 0.1667, 0.3939], ["Ga", 0.5, 0.5, 0.3939], ["Ga", 0.6667, 0.8333, 0.3939], ["Ga", 0.5, 0.0, 0.3939], ["Ga", 0.6667, 0.3333, 0.3939], ["Ga", 0.8333, 0.6667, 0.3939], ["Ga", 0.8333, 0.1667, 0.3939], ["N", 0.1667, 0.6667, 0.3796], ["N", 0.3333, 1.0, 0.3796], ["N", 0.1667, 0.1667, 0.3796], ["N", 0.3333, 0.5, 0.3796], ["N", 0.5, 0.8333, 0.3796], ["N", 0.5, 0.3333, 0.3796], ["N", 0.6667, 0.6667, 0.3796], ["N", 0.8333, 1.0, 0.3796], ["N", 0.6667, 0.1667, 0.3796], ["N", 0.8333, 0.5, 0.3796], ["N", 0.0, 0.8333, 0.3796], ["N", 1.0, 0.3333, 0.3796], ["H", 0.3333, 1.0, 0.3569], ["H", 0.1667, 0.1667, 0.3569], ["H", 0.3333, 0.5, 0.3569], ["H", 0.5, 0.8333, 0.3569], ["H", 0.6667, 0.6667, 0.3569], ["H", 0.6667, 0.1667, 0.3569], ["H", 0.8333, 0.5, 0.3569], ["H", 0.0, 0.8333, 0.3569], ["H", 1.0, 0.3333, 0.3569], ["Ga", 0.0074, 0.4976, 0.0017], ["Ga", 0.1691, 0.8422, 0.0], ["Ga", 0.9941, 0.9959, 0.0008], ["Ga", 0.1728, 0.3189, 0.9997], ["Ga", 0.3351, 0.6647, 0.0002], ["Ga", 0.3518, 0.1701, 0.0032], ["Ga", 0.5009, 0.4995, 0.9967], ["Ga", 0.6662, 0.8326, 0.9991], ["Ga", 0.4993, 0.9936, 0.0031], ["Ga", 0.6754, 0.3408, 0.0013], ["Ga", 0.8376, 0.663, 0.9994], ["Ga", 0.8298, 0.1671, 0.9977], ["N", 0.1703, 0.6721, 0.0132], ["N", 0.3374, 0.9981, 0.0166], ["N", 0.1711, 0.1548, 0.0153], ["N", 0.3328, 0.495, 0.0136], ["N", 0.5017, 0.828, 0.0155], ["N", 0.5097, 0.3424, 0.0149], ["N", 0.6705, 0.6661, 0.0123], ["N", 0.8304, 0.0006, 0.0138], ["N", 0.6654, 0.1675, 0.0145], ["N", 0.8432, 0.5031, 0.0154], ["N", 0.9962, 0.8303, 0.0144], ["N", 0.0054, 0.3273, 0.013], ["Ga", 0.1677, 0.6682, 0.0574], ["Ga", 0.3335, 0.9995, 0.059], ["Ga", 0.1669, 0.1649, 0.0583], ["Ga", 0.3335, 0.4991, 0.0572], ["Ga", 0.5005, 0.8323, 0.0584], ["Ga", 0.5017, 0.3357, 0.0581], ["Ga", 0.667, 0.6664, 0.0567], ["Ga", 0.8324, 0.0002, 0.0574], ["Ga", 0.6669, 0.1671, 0.0578], ["Ga", 0.8346, 0.5011, 0.0584], ["Ga", 0.9991, 0.8327, 0.0578], ["Ga", 0.0006, 0.3315, 0.0572], ["N", 0.0, 0.5, 0.0722], ["N", 0.1667, 0.8333, 0.0722], ["N", 0.0, 0.0, 0.0722], ["N", 0.1667, 0.3333, 0.0722], ["N", 0.3333, 0.6667, 0.0722], ["N", 0.3333, 0.1667, 0.0722], ["N", 0.5, 0.5, 0.0722], ["N", 0.6667, 0.8333, 0.0722], ["N", 0.5, 0.0, 0.0722], ["N", 0.6667, 0.3333, 0.0722], ["N", 0.8333, 0.6667, 0.0722], ["N", 0.8333, 0.1667, 0.0722], ["Ga", 0.0, 0.5, 0.1158], ["Ga", 0.1667, 0.8333, 0.1158], ["Ga", 0.0, 0.0, 0.1158], ["Ga", 0.1667, 0.3333, 0.1158], ["Ga", 0.3333, 0.6667, 0.1158], ["Ga", 0.3333, 0.1667, 0.1158], ["Ga", 0.5, 0.5, 0.1158], ["Ga", 0.6667, 0.8333, 0.1158], ["Ga", 0.5, 0.0, 0.1158], ["Ga", 0.6667, 0.3333, 0.1158], ["Ga", 0.8333, 0.6667, 0.1158], ["Ga", 0.8333, 0.1667, 0.1158], ["N", 0.1667, 0.6667, 0.1301], ["N", 0.3333, 1.0, 0.1301], ["N", 0.1667, 0.1667, 0.1301], ["N", 0.3333, 0.5, 0.1301], ["N", 0.5, 0.8333, 0.1301], ["N", 0.5, 0.3333, 0.1301], ["N", 0.6667, 0.6667, 0.1301], ["N", 0.8333, 1.0, 0.1301], ["N", 0.6667, 0.1667, 0.1301], ["N", 0.8333, 0.5, 0.1301], ["N", 0.0, 0.8333, 0.1301], ["N", 1.0, 0.3333, 0.1301], ["Ga", 0.1667, 0.6667, 0.1737], ["Ga", 0.3333, 1.0, 0.1737], ["Ga", 0.1667, 0.1667, 0.1737], ["Ga", 0.3333, 0.5, 0.1737], ["Ga", 0.5, 0.8333, 0.1737], ["Ga", 0.5, 0.3333, 0.1737], ["Ga", 0.6667, 0.6667, 0.1737], ["Ga", 0.8333, 1.0, 0.1737], ["Ga", 0.6667, 0.1667, 0.1737], ["Ga", 0.8333, 0.5, 0.1737], ["Ga", 0.0, 0.8333, 0.1737], ["Ga", 1.0, 0.3333, 0.1737], ["N", 0.0, 0.5, 0.188], ["N", 0.1667, 0.8333, 0.188], ["N", 0.0, 0.0, 0.188], ["N", 0.1667, 0.3333, 0.188], ["N", 0.3333, 0.6667, 0.188], ["N", 0.3333, 0.1667, 0.188], ["N", 0.5, 0.5, 0.188], ["N", 0.6667, 0.8333, 0.188], ["N", 0.5, 0.0, 0.188], ["N", 0.6667, 0.3333, 0.188], ["N", 0.8333, 0.6667, 0.188], ["N", 0.8333, 0.1667, 0.188], ["Ga", 0.0, 0.5, 0.2316], ["Ga", 0.1667, 0.8333, 0.2316], ["Ga", 0.0, 0.0, 0.2316], ["Ga", 0.1667, 0.3333, 0.2316], ["Ga", 0.3333, 0.6667, 0.2316], ["Ga", 0.3333, 0.1667, 0.2316], ["Ga", 0.5, 0.5, 0.2316], ["Ga", 0.6667, 0.8333, 0.2316], ["Ga", 0.5, 0.0, 0.2316], ["Ga", 0.6667, 0.3333, 0.2316], ["Ga", 0.8333, 0.6667, 0.2316], ["Ga", 0.8333, 0.1667, 0.2316], ["N", 0.1667, 0.6667, 0.2459], ["N", 0.3333, 1.0, 0.2459], ["N", 0.1667, 0.1667, 0.2459], ["N", 0.3333, 0.5, 0.2459], ["N", 0.5, 0.8333, 0.2459], ["N", 0.5, 0.3333, 0.2459], ["N", 0.6667, 0.6667, 0.2459], ["N", 0.8333, 1.0, 0.2459], ["N", 0.6667, 0.1667, 0.2459], ["N", 0.8333, 0.5, 0.2459], ["N", 0.0, 0.8333, 0.2459], ["N", 1.0, 0.3333, 0.2459], ["H", 0.3333, 1.0, 0.2686], ["H", 0.1667, 0.1667, 0.2686], ["H", 0.3333, 0.5, 0.2686], ["H", 0.5, 0.8333, 0.2686], ["H", 0.6667, 0.6667, 0.2686], ["H", 0.6667, 0.1667, 0.2686], ["H", 0.8333, 0.5, 0.2686], ["H", 0.0, 0.8333, 0.2686], ["H", 1.0, 0.3333, 0.2686], ["O", 0.3257, 0.8055, 0.9135], ["Ta", 0.8389, 0.8242, 0.6934], ["O", 0.4923, 0.6796, 0.9084], ["O", 0.1646, 0.9105, 0.9628], ["O", 0.9729, 0.3074, 0.7109], ["O", 0.6213, 0.7832, 0.8539], ["O", 0.1863, 0.853, 0.762], ["Ta", 0.512, 0.1719, 0.7433], ["O", 0.4819, 0.3576, 0.7185], ["O", 0.5045, 0.0144, 0.7617], ["O", 0.3747, 0.1767, 0.7675], ["O", 0.495, 0.9888, 0.6652], ["O", 0.8119, 0.6197, 0.7583], ["O", 0.9688, 0.0004, 0.6657], ["Ta", 0.3323, 0.3403, 0.6917], ["O", 0.9895, 0.2622, 0.7744], ["O", 0.4984, 0.1942, 0.8957], ["Ta", 0.8858, 0.5121, 0.9362], ["Ta", 0.0958, 0.3011, 0.8743], ["O", 0.1321, 0.4964, 0.8129], ["O", 0.2182, 0.2808, 0.9616], ["O", 0.3879, 0.1696, 0.962], ["Dy", 0.3822, 0.3245, 0.8076], ["O", 0.6538, 0.8332, 0.9572], ["O", 0.8559, 0.0028, 0.7145], ["Dy", 0.156, 0.0215, 0.7425], ["O", 0.6591, 0.3578, 0.7579], ["O", 0.8453, 0.6453, 0.9558], ["O", 0.6674, 0.6784, 0.718], ["O", 0.503, 0.5144, 0.9561], ["O", 0.7117, 0.3694, 0.961], ["O", 0.3064, 0.4874, 0.7133], ["O", 0.6884, 0.3389, 0.6636], ["O", 0.0547, 0.0135, 0.7848], ["O", 0.2063, 0.0658, 0.909], ["Dy", 0.4847, 0.6902, 0.6961], ["O", 0.2618, 0.0985, 0.8301], ["O", 0.4125, 0.511, 0.836], ["O", 0.4833, 0.9649, 0.9623], ["O", 0.7715, 0.3644, 0.9073], ["Dy", 0.3019, 0.4719, 0.934], ["O", 0.9951, 0.3895, 0.8602], ["O", 0.9248, 0.1037, 0.8754], ["O", 0.3462, 0.7833, 0.7189], ["Ta", 0.645, 0.3777, 0.8767], ["Ta", 0.4908, 0.8359, 0.9339], ["O", 0.9811, 0.4752, 0.6658], ["Ta", 0.3228, 0.1386, 0.8698], ["Ta", 0.8853, 0.4974, 0.7632], ["O", 0.6548, 0.19, 0.7145], ["Ta", 0.4332, 0.6384, 0.8638], ["O", 0.2356, 0.9245, 0.8696], ["O", 0.247, 0.3462, 0.7768], ["O", 0.0076, 0.4909, 0.9601], ["O", 0.1812, 0.8445, 0.6667], ["Ta", 0.9607, 0.493, 0.829], ["O", 0.9895, 0.6312, 0.7956], ["O", 0.8576, 0.4672, 0.7184], ["Dy", 0.115, 0.866, 0.8159], ["O", 0.7935, 0.1613, 0.9581], ["O", 0.0264, 0.637, 0.9084], ["O", 0.3556, 0.0489, 0.7147], ["O", 0.2612, 0.4869, 0.8859], ["O", 0.0695, 0.5238, 0.7494], ["O", 0.3488, 0.6628, 0.9595], ["O", 0.3206, 0.7186, 0.8582], ["O", 0.8285, 0.0208, 0.8205], ["O", 0.8423, 0.7019, 0.6655], ["O", 0.3362, 0.2119, 0.665], ["O", 0.3181, 0.8608, 0.8101], ["Dy", 0.6019, 0.1692, 0.937], ["O", 0.6258, 0.9939, 0.9131], ["O", 0.6365, 0.5228, 0.8932], ["O", 0.8074, 0.8621, 0.9006], ["O", 0.5287, 0.5095, 0.7763], ["O", 0.062, 0.6746, 0.8483], ["Ta", 0.9939, 0.1347, 0.8003], ["O", 0.4593, 0.5035, 0.667], ["Ta", 0.3398, 0.8357, 0.7716], ["Ta", 0.8199, 0.9135, 0.8586], ["O", 0.3176, 0.6855, 0.6669], ["O", 0.1079, 0.2406, 0.8312], ["O", 0.8418, 0.1776, 0.6659], ["O", 0.7864, 0.4513, 0.8483], ["O", 0.2568, 0.2603, 0.8758], ["Ta", 0.6246, 0.5164, 0.7443], ["O", 0.4947, 0.2965, 0.848], ["O", 0.6685, 0.8214, 0.6683], ["O", 0.3302, 0.6557, 0.7714], ["O", 0.986, 0.8526, 0.7167], ["Ta", 0.9831, 0.157, 0.6931], ["O", 0.1548, 0.3198, 0.6667], ["O", 0.1584, 0.1884, 0.7129], ["O", 0.0614, 0.2804, 0.9155], ["Dy", 0.6815, 0.6764, 0.9293], ["Ta", 0.1918, 0.7493, 0.882], ["Ta", 0.8053, 0.3206, 0.6904], ["O", 0.9376, 0.8597, 0.8437], ["Ta", 0.1752, 0.4645, 0.7757], ["O", 0.847, 0.3747, 0.796], ["Ta", 0.3409, 0.9026, 0.6889], ["Dy", 0.8671, 0.0664, 0.9256], ["O", 0.9964, 0.0219, 0.9593], ["Ta", 0.1959, 0.0836, 0.9485], ["Dy", 0.1376, 0.533, 0.7004]]}, "definitions": "The barrier for holes is the channel's valence edge less the insulator's, and that for electrons is the insulator's conduction edge less the channel's. By our own rule, the glass's valence edge passes over one filled level for every 20 anions, which in oxides usually puts it 0.2 to 0.7 eV under the highest, and with nitrogen can put it further. Its conduction edge passes over up to as many empty levels that are spread over fewer than ten atoms.", "notes_on_the_results": {"known_limit": "Against 12 measured cases on GaN and SiC, ten of this method's conduction edges were within about 0.8 eV, as often high as low. MgO's was about 3 eV too low, and that of an oxide of Al and Ti 1.5 eV too high. So a change in the barrier for electrons between insulators was no better than predicting none. Where our DFT code holds a lanthanide's 4f shell in the core, it uses pslibrary's PAW files with an added f projector. That projector was set by agreement with VASP, so a repeat in VASP isn't wholly independent. "}, "run_times": ["r²SCAN and HSE06 on the channel's crystal in our DFT code (4 atoms): 11 s on 16 vCPUs (Intel Xeon).", "melt, quench and vibrations of the glass with PET-MAD, 6 runs (96 atoms): 2,187 to 2,338 s each on 4 vCPUs (AMD EPYC).", "r²SCAN relaxation of the glass in our DFT code, 6 runs (96 atoms): 128 to 1,449 s each on 16 vCPUs (AMD EPYC, Intel Xeon).", "levels of the glass in our DFT code, once with HSE06 and twice with dielectric-dependent PBE0, 6 runs (96 atoms): 197 to 603 s each on 16 vCPUs (AMD EPYC, Intel Xeon).", "melt and quench of the insulator on the channel with PET-MAD, 10 runs (273 atoms): 605 to 2,286 s each on 16 vCPUs (AMD EPYC, Intel Xeon).", "r²SCAN relaxation of the stack in our DFT code, 10 runs (363 atoms): 354 to 879 s each on 16 vCPUs (AMD EPYC, Intel Xeon)."]}